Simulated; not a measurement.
{"formula": "Lu3Al5O12", "space_group": "Ia-3d", "property": "point defect", "of": {"defect": "Cl on O's site"}, "method": {"name": "HSE06 supercell at one k-point, with the atoms held where r²SCAN left them after a search in PBEsol, and corrected for its size", "program": "VASP 6.6.1, with our DFT code for the band gap and the permittivities, and pydefect 0.10.1 for the correction", "known_error": "Twenty donors' levels were 0.13 eV from measured ones on average, but the eight deeper than 0.1 eV were 0.3 off and the worst 1.2."}, "notes": ["Charges from +1 to −1 were calculated, in a supercell of 80 atoms whose images lie 10.3 Å apart. There, at one mean-value k-point, away from Γ, VASP relaxed eleven defect structures with PBEsol, and then, with r²SCAN, the best at each charge that the defect held. A relaxation stops, often at its first step in the second functional, once it is predicted to gain under 4 meV more in the first or 8 meV in the second, and that gain is counted. One that runs out of steps may have up to 50 meV left. The size correction (after Kumagai and Oba) uses a static permittivity of 11.7.", "Only the nearest neighbours are listed, so longer bonds may be left out.", "The remaining notes are on the crystal's structure and ground state.", "The gap in r²SCAN is typically 20 to 30% too narrow, by our tests."], "caution": "Some of these results are doubtful; see the notes after them.", "structure": {"cell": {"a": 11.898}, "sites": [["Lu", "24c", 0.125, 0, 0.25], ["Al", "16a", 0, 0, 0], ["Al", "24d", 0.375, 0, 0.25], ["O", "96h", 0.0298, 0.0522, 0.6495]], "relaxed_in": "r²SCAN", "starting_structure": "a calculated one from the Materials Project"}, "values": {"host_band_gap_eV": 6.64, "stable_charges": [1, 0, -1], "transition_levels": [{"charges": "+1/0", "above_valence_band_eV": 5.97, "below_conduction_band_eV": 0.67}, {"charges": "0/-1", "above_valence_band_eV": 6.05, "below_conduction_band_eV": 0.58}]}, "ground_state": {"method": "r²SCAN", "program": "our DFT code", "energy_above_hull_meV_per_atom": 0, "magnetic_order": "none"}, "notes_on_the_results": {"notes": ["VASP then ran HSE06 on four of the defect's structures and on the perfect cell, with the atoms held. Those are the states that were stable in r²SCAN or might become so, and the hybrid hasn't tested any other charge. The valence-band top is the perfect cell's highest level, moved by r²SCAN's step from its k-point to the true top, and the gap of 6.6 eV is HSE06's by our DFT code.", "As the Fermi level rises through the gap, the defect's charge goes from +1 to 0, then −1. (+1/0) lies 5.97 eV above the valence-band top and 0.67 eV below the conduction-band bottom. (0/−1) lies 6.05 eV above the valence-band top and 0.58 eV below the conduction-band bottom.", "Counting from the valence-band top, the study from r²SCAN's energies, in the same gap, has (+1/0) at 5.89 eV; (0/−1) unsettled at 6.21 eV. That study's energy at a charge of 0 isn't plain r²SCAN's, whose self-interaction tends to spread a carrier. The trapped electron's energy is taken from its orbital, as calculated in the same structure without that carrier. Not all of that study's levels are settled.", "At a charge of +1, it has 2 Al at 2.16 to 2.29 Å and 2 Lu at 2.59 Å, where O had 2 Al at 1.76 to 1.92 Å and 2 Lu at 2.28 to 2.40 Å. At a charge of 0, with one unpaired electron, it has 2 Al at 2.30 Å, 2 Lu at 2.56 to 2.64 Å and 4 O at 2.75 to 2.79 Å, where O had 2 Al at 1.76 to 1.92 Å, 2 Lu at 2.28 to 2.40 Å and 4 O at 2.61 to 2.96 Å, and lies 0.3 Å off the site, and one Al atom has moved 0.8 Å away from the defect's site. At a charge of −1, it has 2 Al at 2.30 to 2.39 Å, 2 Lu at 2.55 to 2.63 Å and 4 O at 2.74 to 2.79 Å, where O had 2 Al at 1.76 to 1.92 Å, 2 Lu at 2.28 to 2.40 Å and 3 O at 2.61 to 2.89 Å, and lies 0.3 Å off the site, and one Al atom has moved 0.8 Å away from the defect's site.", "With self-interaction taken out, the study in r²SCAN traps an electron 0.75 eV from the conduction-band bottom, at a charge of 0. Methods can differ by half an eV or more on such a carrier, even on one structure.", "The charge 0 is stable by only 0.04 eV, which is within this method's error, so it may not be stable at all. HSE06 often makes so wide a gap too narrow, by a few tenths of an eV or, in the widest, by over 2 eV, so levels may lie further from one edge or both than is given, and one just inside the true gap may be missed."]}, "run_times": {"this_property": ["Our DFT code, r²SCAN single point (80 atoms, 3×3×3 k-mesh): 28 s on 4 vCPUs (Intel Xeon 6975P-C).", "Our DFT code, HSE06 single point (80 atoms, 2×2×2 k-mesh): 4.0 min on 16 vCPUs (Intel Xeon).", "Our DFT code, r²SCAN single point with band energies (80 atoms, 3×3×3 k-mesh, bands at 4 k-points): 29 s on 4 vCPUs (AMD EPYC).", "Our DFT code, r²SCAN DFPT Γ-point phonons, permittivity and Born charges with their ground state (80 atoms, 3×3×3 k-mesh, further k-points of its own for the field's response): 3.8 min on 16 vCPUs (AMD EPYC).", "pydefect, finite-size charge corrections, 16 runs: 2 to 5 s each on 4 vCPUs, summing to 40 s.", "Its runs, timed or not, include those on the perfect crystal, and the semilocal search for the defect's structures."]}}